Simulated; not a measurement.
{"material": "amorphous SiO₂/largely crystalline HfO₂ with an oxide layer of 75% Ag and 25% Be", "family": "dipole layers between amorphous silica and largely crystalline hafnia", "design": {"dopant": "Be", "codopant": "Ag", "share": 75}, "added_cations_1e14_per_cm2": {"Ag": 5.44, "Be": 1.81}, "method": "Learned potentials made this structure. NEP89 quenched the two films, and PET-MAD relaxed them, and then, with every mass set to 25 u, melted the middle of the stack at 5000 K, held it at 3200 K for 4.5 ps, cooled it to 1400 K in 9 ps and then to 100 K, and relaxed it. r²SCAN at 500 eV (PAW, Γ point, dipole correction) then relaxed it for up to 12 steps, towards 0.12 eV/Å. Atoms tagged 0 stayed where the potentials put them, and those tagged 2 moved as one body. The undoped stacks' and crystalline oxides' values were calculated beforehand in the DFT code, with the same PAW files. A threshold shift is the vacuum step of a blank, which is the same stack with a layer of HfO₂, less this stack's.", "check_against_measurements": "This method missed its check: for six elements, differences between mean shifts were 0.32 V off, where 0.25 was allowed and predicting no change gives 0.44. That supports a large change's direction, and not its size. The other quantities are unchecked. No measured shift was compared for Ag. No measured shift was compared for Be.", "limits": "There is no silicon channel, gate metal or fixed charge, and the layer was put at the interface by hand. The potentials have no explicit long-range electrostatics. PET-MAD's energies favour large dipoles more than r²SCAN's do, so it probably exaggerates differences between layers. The slab's free faces can set its gap. The melt's height is fixed by an assumed volume for each oxide, which the added thickness mostly repeats.", "note": "This is one small glass. Its step scatters from glass to glass by 0.6 to 1.2 V, depending on the layer, so only the mean of many is a prediction. A state's shares are as the DFT code divides it among the atoms, and another division would give other shares.", "zero_of_the_shifts": "The blank only adds HfO₂ to HfO₂, which should shift nothing, yet its vacuum step lies 0.26 ± 0.05 V from that of the stack with no layer, for an unknown cause. So the zero of these shifts is unsure by about that much, and those from the blank were mostly more negative than the measured ones.", "threshold_shift_of_all_cells_V": {"mean": -0.872, "standard_error": 0.078, "cells": 122, "mean_from_the_stack_with_no_layer": -0.612}, "r2SCAN": {"vacuum_step_hafnia_less_silica_eV": -0.825, "slab_gap_eV": 2.248, "highest_filled_state_shares": {"O": 0.41, "Si": 0.03, "Hf": 0.0, "Ag": 0.56, "Be": 0.0}, "lowest_empty_state_shares": {"O": 0.4, "Si": 0.04, "Hf": 0.01, "Ag": 0.54, "Be": 0.0}, "threshold_shift_V": -0.571, "largest_force_left_eV_per_angstrom": 0.291, "dopants": {"Ag": {"effective_coordination_number": 3.67, "oxygen_bond_angstrom": 2.395, "share_of_its_oxygens_on_Si": 0.68, "share_of_its_oxygens_on_Hf": 0.41}, "Be": {"effective_coordination_number": 3.42, "oxygen_bond_angstrom": 1.623, "share_of_its_oxygens_on_Si": 0.38, "share_of_its_oxygens_on_Hf": 0.75}}, "Si_O_Si_bridges": 42, "oxygens_on_one_Si": 13, "O_O_bonds": 0}, "structure_from_the_learned_potentials": {"cell_angstrom": [10.5, 10.5, 28.0], "elements": "O O Si O Si O O O O O Si Si O O O O O O O Si O O Si O O O O O Si O O O O Si O Si O Si O O Si O O O Si O O O Si O Si Si Si Si Si O O O O O O O O O Si Si Si Si O Si O Si O O O Hf O O O O O O O Hf Hf O O O O O Hf Hf O O O O O O Hf Hf O O Hf O Hf O O Hf Hf O Hf Hf O O Hf O Hf O O Hf O O O O O O Hf O Hf O O Hf O O O Hf O Hf Hf O O Hf Hf O O Ag Ag O O Ag Be O Be Ag Ag O Ag", "tags": "1110110010000111110001001100101010111010100110110100000000110000011111112122121211122221112122111121111112211221122212222121222211221112112221121111111111111", "positions_angstrom": [[2.967, 3.363, 11.923], [10.191, 4.213, 9.224], [2.267, 0.516, 9.44], [2.556, 7.418, 8.659], [1.777, 3.413, 10.813], [9.123, 8.976, 14.632], [2.048, 0.667, 7.832], [3.734, 3.728, 5.899], [1.402, 9.676, 9.755], [0.396, 8.59, 7.615], [4.088, 7.032, 8.309], [5.14, 9.681, 6.78], [4.251, 5.845, 7.221], [2.685, 9.778, 12.572], [4.738, 8.496, 11.778], [8.926, 2.194, 13.139], [0.27, 7.474, 10.067], [1.388, 9.814, 14.58], [7.866, 5.01, 7.51], [4.957, 4.532, 6.583], [5.914, 10.472, 7.981], [8.306, 10.482, 9.087], [1.022, 4.642, 8.472], [4.654, 8.32, 7.519], [6.888, 1.688, 10.635], [6.618, 8.941, 10.212], [7.579, 8.41, 7.81], [7.849, 2.363, 8.249], [10.07, 2.098, 12.039], [9.134, 9.117, 5.738], [0.422, 3.445, 11.717], [1.551, 3.405, 7.56], [6.966, 4.583, 9.789], [1.189, 8.236, 8.963], [7.288, 8.65, 12.786], [1.909, 0.447, 13.532], [2.522, 8.212, 17.879], [7.139, 3.821, 8.329], [3.609, 5.468, 13.523], [9.204, 5.132, 5.367], [4.133, 4.164, 12.734], [6.347, 9.361, 5.704], [3.873, 10.435, 6.107], [2.123, 4.643, 9.761], [6.326, 8.186, 11.598], [7.524, 7.031, 5.623], [5.029, 4.678, 11.483], [1.883, 1.936, 10.082], [2.306, 0.413, 6.249], [3.695, 0.068, 10.2], [7.704, 5.474, 5.961], [7.001, 9.549, 8.805], [0.225, 5.644, 5.754], [2.143, 3.384, 6.019], [7.676, 8.526, 6.185], [5.615, 3.677, 7.8], [6.231, 4.824, 5.554], [2.024, 1.841, 5.515], [4.953, 6.512, 9.564], [9.518, 1.536, 10.6], [0.423, 7.21, 5.298], [0.58, 5.734, 7.348], [1.295, 9.807, 5.583], [1.266, 4.502, 5.19], [0.193, 8.676, 6.023], [2.462, 5.922, 14.588], [5.89, 5.567, 10.499], [8.113, 1.512, 9.692], [6.739, 6.631, 11.384], [7.522, 9.098, 14.341], [5.007, 0.506, 12.528], [4.09, 9.999, 11.714], [8.958, 7.012, 20.976], [0.158, 5.898, 19.116], [7.208, 9.765, 22.749], [5.461, 8.476, 22.37], [6.76, 2.5, 15.552], [1.963, 4.492, 20.786], [6.783, 8.174, 15.426], [3.712, 2.082, 22.808], [0.7, 1.028, 12.646], [2.514, 0.29, 17.004], [0.489, 6.736, 16.406], [8.965, 3.234, 22.374], [0.21, 0.648, 21.275], [5.466, 4.484, 20.789], [0.214, 2.082, 22.803], [5.479, 8.748, 18.026], [0.117, 9.475, 17.332], [2.966, 5.973, 16.112], [8.959, 8.477, 22.368], [8.916, 10.105, 18.477], [3.706, 9.766, 22.744], [7.21, 7.325, 22.796], [0.17, 0.517, 19.214], [8.35, 0.798, 16.931], [3.85, 0.04, 19.152], [5.742, 5.768, 17.021], [7.21, 5.893, 21.269], [6.497, 1.828, 17.561], [6.923, 0.388, 19.066], [8.361, 8.308, 18.052], [0.242, 8.518, 15.655], [3.67, 5.634, 19.046], [6.776, 7.419, 17.257], [3.707, 7.327, 22.795], [3.71, 4.522, 22.741], [1.827, 9.938, 18.643], [4.066, 9.556, 16.732], [0.206, 9.768, 22.74], [3.709, 5.896, 21.269], [5.465, 4.68, 18.589], [7.413, 3.43, 18.43], [7.214, 2.08, 22.81], [3.711, 0.648, 21.282], [0.212, 4.523, 22.737], [8.844, 4.955, 18.66], [5.464, 9.735, 20.791], [1.961, 7.015, 20.972], [5.465, 3.231, 22.376], [1.963, 1.763, 20.987], [4.843, 2.889, 18.049], [5.46, 7.009, 20.979], [7.081, 0.168, 14.37], [1.958, 9.738, 20.786], [8.963, 4.488, 20.786], [1.963, 3.234, 22.372], [5.463, 1.759, 20.994], [5.134, 1.355, 14.348], [4.978, 3.188, 13.662], [8.961, 1.763, 20.99], [7.212, 0.646, 21.282], [1.216, 4.26, 17.399], [7.211, 5.983, 19.133], [8.794, 5.299, 16.748], [1.959, 8.479, 22.365], [3.949, 8.991, 14.911], [2.003, 6.167, 17.914], [0.209, 5.898, 21.264], [7.215, 4.521, 22.744], [8.954, 9.738, 20.789], [8.422, 1.675, 15.025], [0.021, 4.673, 15.92], [0.211, 7.327, 22.791], [5.187, 0.661, 16.337], [1.078, 7.198, 12.03], [2.621, 2.893, 18.688], [3.024, 1.354, 14.224], [1.172, 4.97, 14.328], [9.621, 9.422, 10.828], [2.715, 8.771, 14.067], [9.961, 2.78, 15.651], [5.359, 9.857, 19.226], [1.264, 1.795, 16.256], [4.881, 2.334, 10.307], [1.91, 7.419, 14.061], [9.125, 5.859, 10.146]]}, "structure_after_r2SCAN": {"cell_angstrom": [10.5, 10.5, 28.0], "elements": "O O Si O Si O O O O O Si Si O O O O O O O Si O O Si O O O O O Si O O O O Si O Si O Si O O Si O O O Si O O O Si O Si Si Si Si Si O O O O O O O O O Si Si Si Si O Si O Si O O O Hf O O O O O O O Hf Hf O O O O O Hf Hf O O O O O O Hf Hf O O Hf O Hf O O Hf Hf O Hf Hf O O Hf O Hf O O Hf O O O O O O Hf O Hf O O Hf O O O Hf O Hf Hf O O Hf Hf O O Ag Ag O O Ag Be O Be Ag Ag O Ag", "tags": "1110110010000111110001001100101010111010100110110100000000110000011111112122121211122221112122111121111112211221122212222121222211221112112221121111111111111", "positions_angstrom": [[2.707, 3.41, 11.677], [10.423, 3.997, 9.475], [2.103, 0.553, 9.443], [2.556, 7.418, 8.659], [1.36, 3.495, 10.638], [8.711, 9.841, 14.83], [2.048, 0.667, 7.832], [3.734, 3.728, 5.899], [1.262, 9.681, 9.753], [0.396, 8.59, 7.615], [4.088, 7.032, 8.309], [5.14, 9.681, 6.78], [4.251, 5.845, 7.221], [2.463, 9.821, 12.522], [4.673, 8.644, 11.804], [8.649, 2.197, 13.191], [0.214, 7.377, 9.935], [1.054, 9.831, 14.456], [7.866, 5.01, 7.51], [4.957, 4.532, 6.583], [5.914, 10.472, 7.981], [8.298, 10.474, 9.13], [1.022, 4.642, 8.472], [4.654, 8.32, 7.519], [6.564, 1.564, 10.424], [6.585, 8.907, 10.186], [7.579, 8.41, 7.81], [7.849, 2.363, 8.249], [9.791, 2.152, 12.089], [9.134, 9.117, 5.738], [0.225, 3.456, 11.868], [1.551, 3.405, 7.56], [6.911, 4.618, 9.823], [1.189, 8.236, 8.963], [7.227, 8.865, 12.778], [1.578, 0.464, 13.406], [1.564, 8.66, 17.512], [7.139, 3.821, 8.329], [3.038, 5.344, 13.536], [9.204, 5.132, 5.367], [3.739, 4.255, 12.589], [6.347, 9.361, 5.704], [3.873, 10.435, 6.107], [2.117, 4.752, 9.697], [6.256, 8.284, 11.62], [7.524, 7.031, 5.623], [4.773, 4.914, 11.503], [1.571, 1.929, 10.046], [2.306, 0.413, 6.249], [3.525, 0.091, 10.165], [7.704, 5.474, 5.961], [7.001, 9.549, 8.805], [0.225, 5.644, 5.754], [2.143, 3.384, 6.019], [7.676, 8.526, 6.185], [5.615, 3.677, 7.8], [6.231, 4.824, 5.554], [2.024, 1.841, 5.515], [4.998, 6.583, 9.541], [9.223, 1.728, 10.633], [0.423, 7.21, 5.298], [0.58, 5.734, 7.348], [1.295, 9.807, 5.583], [1.266, 4.502, 5.19], [0.193, 8.676, 6.023], [1.888, 5.979, 14.493], [5.823, 5.63, 10.557], [7.928, 1.488, 9.68], [6.642, 6.7, 11.487], [7.188, 9.432, 14.324], [4.651, 0.714, 12.463], [3.886, 10.079, 11.692], [8.082, 7.509, 20.867], [-0.664, 6.383, 18.997], [6.332, 10.261, 22.64], [4.584, 8.972, 22.261], [6.238, 2.707, 15.432], [1.086, 4.989, 20.677], [6.525, 8.38, 15.313], [2.836, 2.579, 22.699], [0.329, 0.915, 12.502], [1.473, 0.669, 16.805], [-0.26, 7.155, 16.114], [8.088, 3.73, 22.265], [-0.667, 1.145, 21.166], [4.59, 4.98, 20.68], [-0.662, 2.579, 22.694], [4.648, 9.185, 17.888], [-0.788, 9.675, 17.59], [2.227, 6.124, 16.067], [8.082, 8.973, 22.259], [8.048, 10.479, 18.525], [2.829, 10.263, 22.635], [6.333, 7.821, 22.687], [-0.661, 1.06, 19.114], [7.63, 1.173, 16.982], [2.982, 0.438, 18.955], [4.901, 6.207, 16.896], [6.334, 6.39, 21.161], [5.777, 2.281, 17.417], [6.028, 0.848, 18.98], [7.404, 8.711, 18.17], [-0.2, 9.044, 15.856], [2.811, 6.108, 18.932], [5.994, 7.821, 17.145], [2.831, 7.823, 22.687], [2.834, 5.018, 22.632], [0.93, 10.425, 18.552], [3.23, 10.022, 16.68], [-0.671, 10.264, 22.631], [2.832, 6.392, 21.161], [4.625, 5.137, 18.464], [6.636, 3.888, 18.304], [6.338, 2.577, 22.702], [2.834, 1.145, 21.173], [-0.665, 5.02, 22.628], [8.016, 5.423, 18.541], [4.588, 10.231, 20.682], [1.084, 7.511, 20.863], [4.588, 3.727, 22.267], [1.086, 2.259, 20.878], [4.07, 3.34, 17.9], [4.583, 7.505, 20.87], [6.468, 0.379, 14.336], [1.081, 10.235, 20.677], [8.086, 4.984, 20.677], [1.087, 3.731, 22.263], [4.587, 2.256, 20.885], [4.689, 1.556, 14.289], [4.638, 3.321, 13.504], [8.084, 2.259, 20.881], [6.335, 1.142, 21.174], [0.271, 4.714, 17.28], [6.344, 6.419, 19.018], [7.958, 5.851, 16.65], [1.083, 8.975, 22.256], [3.532, 9.161, 14.99], [1.177, 6.551, 17.755], [-0.667, 6.394, 21.155], [6.338, 5.017, 22.635], [8.078, 10.234, 20.68], [7.95, 1.806, 15.052], [-0.871, 5.099, 15.753], [-0.666, 7.824, 22.683], [4.403, 1.096, 16.302], [0.847, 7.306, 11.903], [1.841, 3.423, 18.618], [2.546, 1.508, 14.119], [0.501, 5.164, 14.288], [9.635, 9.543, 10.992], [2.382, 8.8, 14.067], [9.217, 3.174, 15.662], [4.543, 10.334, 19.097], [1.064, 2.658, 15.883], [4.64, 2.464, 10.456], [1.676, 7.457, 13.816], [9.123, 5.731, 10.277]]}, "run_times": ["melt and quench of 2 cells with the learned potential PET-MAD, 64 runs (157 atoms): 2,013 to 5,368 s each on 4 vCPUs (AMD EPYC, Intel Xeon).", "r²SCAN relaxation, 124 runs (157 atoms): 107 to 749 s each on 16 vCPUs (AMD EPYC, Intel Xeon).", "HSE06 single point, 4 runs (157 atoms): 592 to 692 s each on 16 vCPUs (AMD EPYC)."]}